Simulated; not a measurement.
{"formula": "Fr3WF7", "space_group": "P4/mbm", "property": "magnetic ground state among collinear orders", "method": {"name": "r²SCAN+U (U = 3 eV on W)", "program": "dft", "known_error": "On oxides and halides with a U in our tests, it told rightly whether a magnet has a net moment or is an antiferromagnet in 158 of 184, missed measured ordered moments by 0.3 μB on average, and gave an order to 10 of 11 that really have none."}, "notes": ["The moments are spins alone, and a site's is that within a sphere whose radius is about 0.4 of its atom's shortest bond. That holds only a third to three quarters of a 4d or 5d ion's spin.", "A label such as F3 counts that element's sites, in the structure's order.", "The values with spin–orbit coupling rest on a further run, with no atom moved and the spins started along c. All the others leave it out.", "Nearly all the compounds of Fr from which the hull is built are copies of like elements' compounds, so a missing competing phase is likelier than usual.", "The gap in r²SCAN+U may be too narrow, but a U on Mo or W can also open a gap in a crystal that is really a metal.", "The magnetic orders were compared without spin–orbit coupling, which is strong on W, and can change which is lowest."], "caution": "Some of these results are doubtful; see the notes after them.", "structure": {"cell": {"a": 8.571, "c": 6.691}, "sites": [["Fr", "2a", 0, 0, 0], ["Fr", "4h", 0.1922, 0.6922, 0.5], ["W", "2d", 0, 0.5, 0], ["F", "2b", 0, 0, 0.5], ["F", "4g", 0.1616, 0.6616, 0], ["F", "8k", 0.3912, 0.8912, 0.2226]], "relaxed_in": "r²SCAN+U (U = 3 eV on W)", "starting_structure": "a guess, made by putting other elements into another crystal's structure, with its cell estimated from like compounds, by learned potentials and a fit to DFT's volumes"}, "values": {"magnetic_order": "ferromagnetic", "kind_of_order_is_decided_in_this_method": false, "net_moment_μB_per_formula_unit": 2.0, "magnetisation_T": 0.095, "site_moments_μB": {"W": 0.92, "F3": 0.04}, "with_spin_orbit": {"sizes_of_spin_moments_μB": {"W": 0.89}, "net_spin_moment_μB_per_formula_unit": 1.93}, "without_it_on_the_same_k_points": {"sizes_of_spin_moments_μB": {"W": 0.92}, "net_spin_moment_μB_per_formula_unit": 2.0}, "list_of_orders": [{"order": "spins opposed in half of the W–W pairs at 6.06 Å and none at 6.69 Å", "energy_meV_per_magnetic_atom": -0.1}, {"order": "spins opposed in all of the W–W pairs at 6.06 Å and all at 6.69 Å", "energy_meV_per_magnetic_atom": -0.1}, {"order": "spins opposed in none of the W–W pairs at 6.06 Å and all at 6.69 Å", "energy_meV_per_magnetic_atom": -0.1}, {"order": "spins opposed in half of the W–W pairs at 6.06 Å and all at 6.69 Å", "energy_meV_per_magnetic_atom": -0.1}, {"order": "parallel spins", "energy_meV_per_magnetic_atom": 0}]}, "ground_state": {"method": "r²SCAN+U", "program": "dft", "energy_above_hull_meV_per_atom": 0}, "notes_on_the_results": {"notes": ["By their coarse meshes of k-points, the list's energies can be several meV off.", "The lowest orders that were compared lie within 1 meV per magnetic atom of each other, so in this method the crystal would order only below about 10 K, if at all, unless other pairs of spins couple more strongly.", "The magnetic order is undecided, since the lowest states are too close to rank with confidence. One of them has opposed spins and no net moment, and the values are for another.", "This is the lowest state found from seven collinear starts. The list's distances and energies, per W, are from rougher runs with fewer k-points, on the structure relaxed from parallel spins. The differences below zero are too small for those runs to tell, and the lowest had no final run. The list leaves out further states, from 0.0 up.", "The electrons with a U may settle in several states, and this is the lowest that a search found in this cell."]}}